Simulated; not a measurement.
{"formula": "SrAu2Si", "space_group": "Cmcm", "property": "optical response and colour of a metal", "method": {"name": "r²SCAN", "program": "dft", "known_error": "In our tests on 21 metals, its reflectance near 633 nm missed the measured one by 4 percentage points in the median, but by 19 to 28 in copper, TiN and AuAl₂, and in an earlier test by 38 in VN."}, "notes": ["The spectrum is that of independent particles, without local fields or spin–orbit coupling. The free electrons' damping isn't calculated, but taken as 0.1 eV. The transitions between bands are smeared by 0.1 eV, and their lifetimes, which would smooth peaks and dips, are left out.", "A reflectance is a flat surface's at normal incidence, and the colour is that of its mirror reflection in daylight. They and ε are means over polarisations. The film is free-standing and has that mean ε, and the sunlight is AM1.5G. The sphere is far smaller than the wavelength, and a value for a range is a mean over photon energy. The dip is the lowest clear local minimum from 390 to 750 nm, and its place is only rough.", "r²SCAN puts the filled d bands of Au too high, so any transitions from them begin too low, in a true metal by some tenths of an eV.", "The lowest plasmon is taken as the first energy at which ε₁ rises through zero with an ε₂ under 2, or under 5 if that zero is sharp. The strongest peak of energy loss can lie far higher. Over 8 eV ε₁ often grazes zero, so the plasmon can be many eV wide, and another zero could have counted. Its energy hasn't been tested against measurement."], "values": {"unscreened_plasma_energy_of_free_electrons_eV": 3.68, "least_unscreened_plasma_energy_over_polarisations_eV": 2.89, "polarisation_of_plasmon_and_onset": "along c", "lowest_plasmon_eV": 12.35, "interband_onset_eV": null, "reflectance_percent": {"450 nm": 44, "550 nm": 42, "633 nm": 47, "650 nm": 48}, "permittivity_at_633_nm": {"ε1": -0.05, "ε2": 14}, "dip_in_reflectance": {"wavelength_nm": 520, "reflectance_percent": 40}, "interband_ε2": {"0.5 eV": 35, "0.75 eV": 30, "1 eV": 29, "1.25 eV": 22, "1.5 eV": 18, "2 eV": 13, "3 eV": 13, "5 eV": 5.9}, "plasmonic_quality_−ε1/ε2_at_633_nm": 0.0, "colour_CIELAB": {"L*": 71, "a*": 5, "b*": -1, "C*": 5}, "sunlight_absorbed_by_an_opaque_piece_percent": 48, "daylight_through_a_10_nm_film_percent": 36, "width_of_hyperbolic_range_eV": 0.0, "absorption_of_a_small_sphere_in_water_um2_per_um3": {"400 to 700 nm": 17, "700 to 1350 nm": 6.9}, "mean_interband_ε2_from_800_to_2500_nm": 26}, "structure": {"cell": {"a": 4.203, "b": 11.411, "c": 7.211}, "sites": [["Sr", "4c", 0, 0.0414, 0.25], ["Au", "8f", 0, 0.3393, 0.0547], ["Si", "4c", 0, 0.7609, 0.25]], "relaxed_in": "r²SCAN", "starting_structure": "a calculated one from the Alexandria database"}, "ground_state": {"method": "r²SCAN", "program": "dft", "energy_above_hull_meV_per_atom": 109, "magnetic_order": "none"}, "notes_on_the_results": {"notes": ["The free electrons' plasma energy is 3.68 eV (3.9 along a, 2.9 along b and 4.1 along c). The plasmon is given for light polarised along c, where the crystal conducts best. That polarisation's ε₁ first rises through zero at 0.72 eV, but with an ε₂ of 42 that is too damped to count as a plasmon. The lowest zero that is sharp, or has little loss, is the plasmon at 12.35 eV.", "Up to 8 eV, the mean ε₂ of the transitions between bands has a local peak of 14 at 3.1 eV. For light polarised along c, the ε₂ of the transitions between bands is already over 1 at 0.3 eV, the lowest energy that is looked at, so no onset is given. A clear window, in which it stays under 1 just above the plasmon, is looked for only where the plasmon lies under 5 eV.", "At 633 nm, by axis, ε is 0.28 + 8.6i along a, −0.06 + 15i along b and −0.38 + 17i along c. Depending on the polarisation, it reflects 39% along a, 49% along b and 52% along c, a contrast of 13 points.", "The absorption of a small sphere of it in water has no strong, clear peak between 0.5 and 5 eV, but rises to 77 μm² per μm³ by 5 eV. The sphere's plasmon needs ε₁ near −3.5 and a small ε₂.", "From 3.50 eV to 7.16 eV, ε₁ is negative for one polarisation and positive for another, and that is the widest of several such stretches. But to count as hyperbolic it has to be larger in size than ε₂ in both, and no such range is 0.05 eV wide. Within that stretch it comes nearest at 3.76 eV, where ε is −1.5 + 11i along a, 1.8 + 5.9i along b and −5.3 + 8.9i along c."]}, "run_times": {"this_property": ["r²SCAN single point with independent-particle optics (8 atoms, 320 k-points, 80-point k-mesh for the optics, 113 bands, k·p interpolation between the k-points): 50 s on 4 vCPUs (AMD EPYC)."]}}